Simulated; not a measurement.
{"formula": "K2AgVS4", "space_group": "Fddd", "property": "relaxed structure and ground state", "method": {"name": "r²SCAN0", "program": "dft", "in_general": "The crystal is relaxed with density functional theory in a plane-wave PAW code, using r²SCAN0, a hybrid of r²SCAN with a quarter of exact exchange, with spin. DFT starts from a learned potential's guess (PET-MAD or PET-OMat) where that lies near the starting structure, and from the starting structure too where the guess goes far. A few collinear magnetic orders are tried wherever a moment survives, and the relaxation keeps the starting symmetry unless such an order lowers it. All this is at 0 K, for perfectly ordered crystals, without zero-point energy, spin–orbit coupling, a Hubbard U or long-range dispersion forces. Here r²SCAN relaxes each crystal first and searches its magnetic orders. r²SCAN0 then relaxes it again on a coarser k-mesh, and its energy is corrected to the usual mesh by the change that r²SCAN shows between the two. In HSE06, where we tested it, that leaves an error of about 2 meV per atom in an insulator, and up to 20 in a metal. Where both functionals give a crystal no moments and a gap of over 0.15 eV, and r²SCAN shows that the coarser mesh displaces its structure, that is corrected in the same way."}, "values": {"volume_Å3_per_atom": 26.35, "density_g_per_cm3": 2.88, "band_gap_eV": 3.29, "least_direct_gap_eV": 3.39, "magnetic_order": "none"}, "structure": {"origin_choice": 2, "cell": {"a": 5.838, "b": 13.016, "c": 22.19}, "sites": [["K", "16g", 0.125, 0.125, 0.4435], ["Ag", "8a", 0.125, 0.125, 0.125], ["V", "8b", 0.125, 0.125, 0.625], ["S", "32h", 0.0742, 0.2758, 0.9319]], "relaxed_in": "r²SCAN0", "starting_structure": "a measured one from the Crystallography Open Database", "before_relaxation": {"space_group": "Fddd", "origin_choice": 2, "cell": {"a": 5.807, "b": 12.939, "c": 22.296}, "sites": [["K", "16g", 0.125, 0.125, 0.4442], ["Ag", "8a", 0.125, 0.125, 0.125], ["V", "8b", 0.125, 0.125, 0.625], ["S", "32h", 0.0781, 0.2739, 0.9324]]}}, "measured": ["Measured at an unlisted temperature: a = 5.807 Å, b = 12.939 Å and c = 22.296 Å (Bensch and Dürichen, Chemische Berichte, 1996; COD 1509426). The relaxed volume is 0.7% larger. In the measured cell, the relaxed fractional coordinates put every atom within 0.04 Å of its measured place."], "notes_on_the_results": {"notes": ["Relaxed K₂AgVS₄: space group Fddd, 16 atoms in the primitive cell, 26.35 Å³ per atom, 2.88 g/cm³", "Neighbours: K has 8 S at 3.27 to 3.78 Å. Ag has 4 S at 2.52 Å and 2 V at 2.92 Å [AgS₄ tetrahedron, angles 92 to 120°]. V has 4 S at 2.15 Å and 2 Ag at 2.92 Å [VS₄ tetrahedron, angles 106 to 114°]. S has 1 V at 2.15 Å, 1 Ag at 2.52 Å (V–S–Ag 77°) and 4 K at 3.27 to 3.78 Å. The shortest K–Ag distance is 3.88 Å and K–V 3.88 Å.", "Formation energy: −1.172 eV per atom, from bcc K (space group Im-3m), fcc Ag (space group Fm-3m), bcc V (space group Im-3m) and orthorhombic S₈ (space group Fddd).", "Magnetism: no moments.", "r²SCAN had relaxed the crystal to 26.32 Å³ per atom.", "Band gap (r²SCAN0): 3.29 eV, indirect, from a point near k = (0.49, 0, 0) to Γ. The least direct gap is 3.39 eV, at a point near k = (0.49, 0, 0). On this structure r²SCAN's gap is 1.58 eV, and its least direct gap is 1.69 eV. Here k is in the reciprocal axes of the conventional cell."]}, "run_times": {"this_calculation": ["r²SCAN single point, 4 runs (16 atoms): from 9 s (15 k-points) to 27 s (120 k-points) on 4 vCPUs (AMD EPYC), summing to 67 s.", "r²SCAN relaxation (16 atoms, 20 k-points, 5 steps): 13 s on 4 vCPUs (AMD EPYC).", "r²SCAN0 relaxation (16 atoms, 15 k-points, 4 steps): 27 s on 16 vCPUs (AMD EPYC).", "r²SCAN single point with band energies (16 atoms, 20 k-points, bands at 43 k-points): 6 s on 16 vCPUs (AMD EPYC).", "r²SCAN single point with band energies, 2 runs (16 atoms, 20 k-points): 14 s (bands at 23 k-points) and 16 s (bands at 30 k-points) on 4 vCPUs (AMD EPYC).", "r²SCAN0 single point with band energies (16 atoms, 30 k-points, bands at 1 k-point): 28 s on 16 vCPUs (AMD EPYC).", "Together these used 24 vCPU-minutes."]}}